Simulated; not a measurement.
{"series": "Core levels after a step on β-Si₃N₄(0001) with 6.0 NH₂ and 6.0 NH per nm²: SiMe₂(NMe₂)₂ binds at N–H and loses L as HL", "what_changes": "which ligand L reacts", "about": "These values are gathered from the members' own records, and the series may have further members that aren't given here. A pair of members is compared in the methods that have both. The methods disagree on it if two put it in opposite orders, each by more than any stated margin, and it's otherwise too close to tell if one is within that margin. Signs are counted likewise. A percentage is null where the mean size is within the margin. Agreement between methods doesn't show that they're right.", "quantities": [{"quantity": "Si 2p3/2 binding energy from the clean face's vacuum level, in eV", "methods_and_checks": ["Plane-wave PAW DFT in VASP 6.6.1, as the difference of total energies with and without a core hole, corrected on a surface for the hole's periodic images. Each functional takes the same structure, which r²SCAN+rVV10 in our DFT code relaxed, mostly from a learned potential's proposal. Each element's binding energies are tied to one measured line, so the functionals' agreement on their size shows little, and it's their changes between members that test them. The runs have a frozen core, and on our test molecules r²SCAN's 2p shifts of Al, Si, P and S were on average 6 to 7% larger than all-electron PySCF's, by up to 0.6 eV, and some metals' were off by as large a share or more. A small shift whose initial- and final-state parts nearly cancel can be off by a larger one. A member with unlike atoms of an element gives the sort that its note names. Unless the quantity names an element, that atom can be of another element from one member to the next, as the one that binds comes first. Outside metals each face has its own zero, its vacuum level, so a change of binding energy between faces includes that of their potentials, and spectra wouldn't show it as it stands. Members can differ in their site and coverage, and their own records have the known errors."], "members": [{"member": "Me", "note": "2p3/2 of Si in C5H15N2Si, bonded to 2 N and C, and to N of the surface; its sort is unchecked against measurements", "r²SCAN": 105.03, "HSE06": 105.04, "PBEsol": 104.93}, {"member": "NMe₂", "note": "2p3/2 of Si in C4H12NSi, bonded to N and 2 C, and to N of the surface; its sort is unchecked against measurements", "r²SCAN": 104.86, "HSE06": 104.88, "PBEsol": 104.79}], "agreement": {"margin": 0.1, "all methods": {"on_each_member's_sign": {"agree": 2, "disagree": 0}, "on_each_pair's_order": {"agree": 1, "disagree": 0}}, "HSE06 against r²SCAN": {"on_each_member's_sign": {"agree": 2, "disagree": 0}, "on_each_pair's_order": {"agree": 1, "disagree": 0}, "mean_difference": 0.015, "mean_absolute_difference_as_percent_of_the_mean_size": 0.0, "mean_absolute_difference_in_changes_between_members_as_percent_of_their_mean_size": 5.9}, "PBEsol against r²SCAN": {"on_each_member's_sign": {"agree": 2, "disagree": 0}, "on_each_pair's_order": {"agree": 1, "disagree": 0}, "mean_difference": -0.085, "mean_absolute_difference_as_percent_of_the_mean_size": 0.1, "mean_absolute_difference_in_changes_between_members_as_percent_of_their_mean_size": 17.6}}}, {"quantity": "N 1s binding energy from the clean face's vacuum level, in eV", "methods_and_checks": ["Plane-wave PAW DFT in VASP 6.6.1, as the difference of total energies with and without a core hole, corrected on a surface for the hole's periodic images. Each functional takes the same structure, which r²SCAN+rVV10 in our DFT code relaxed, mostly from a learned potential's proposal. Each element's binding energies are tied to one measured line, so the functionals' agreement on their size shows little, and it's their changes between members that test them. The runs have a frozen core, and on our test molecules r²SCAN's 2p shifts of Al, Si, P and S were on average 6 to 7% larger than all-electron PySCF's, by up to 0.6 eV, and some metals' were off by as large a share or more. A small shift whose initial- and final-state parts nearly cancel can be off by a larger one. A member with unlike atoms of an element gives the sort that its note names. Unless the quantity names an element, that atom can be of another element from one member to the next, as the one that binds comes first. Outside metals each face has its own zero, its vacuum level, so a change of binding energy between faces includes that of their potentials, and spectra wouldn't show it as it stands. Members can differ in their site and coverage, and their own records have the known errors."], "members": [{"member": "Me", "note": "1s of N in C5H15N2Si, bonded to 2 C and Si; its sort is unchecked against measurements", "r²SCAN": 402.49, "HSE06": 402.5, "PBEsol": 402.62}, {"member": "NMe₂", "note": "1s of N in C4H12NSi, bonded to 2 C and Si; its sort is unchecked against measurements", "r²SCAN": 402.69, "HSE06": 402.72, "PBEsol": 402.81}], "agreement": {"margin": 0.1, "all methods": {"on_each_member's_sign": {"agree": 2, "disagree": 0}, "on_each_pair's_order": {"agree": 1, "disagree": 0}}, "HSE06 against r²SCAN": {"on_each_member's_sign": {"agree": 2, "disagree": 0}, "on_each_pair's_order": {"agree": 1, "disagree": 0}, "mean_difference": 0.02, "mean_absolute_difference_as_percent_of_the_mean_size": 0.0, "mean_absolute_difference_in_changes_between_members_as_percent_of_their_mean_size": 10.0}, "PBEsol against r²SCAN": {"on_each_member's_sign": {"agree": 2, "disagree": 0}, "on_each_pair's_order": {"agree": 1, "disagree": 0}, "mean_difference": 0.125, "mean_absolute_difference_as_percent_of_the_mean_size": 0.0, "mean_absolute_difference_in_changes_between_members_as_percent_of_their_mean_size": 5.0}}}, {"quantity": "C 1s binding energy from the clean face's vacuum level, in eV", "methods_and_checks": ["Plane-wave PAW DFT in VASP 6.6.1, as the difference of total energies with and without a core hole, corrected on a surface for the hole's periodic images. Each functional takes the same structure, which r²SCAN+rVV10 in our DFT code relaxed, mostly from a learned potential's proposal. Each element's binding energies are tied to one measured line, so the functionals' agreement on their size shows little, and it's their changes between members that test them. The runs have a frozen core, and on our test molecules r²SCAN's 2p shifts of Al, Si, P and S were on average 6 to 7% larger than all-electron PySCF's, by up to 0.6 eV, and some metals' were off by as large a share or more. A small shift whose initial- and final-state parts nearly cancel can be off by a larger one. A member with unlike atoms of an element gives the sort that its note names. Unless the quantity names an element, that atom can be of another element from one member to the next, as the one that binds comes first. Outside metals each face has its own zero, its vacuum level, so a change of binding energy between faces includes that of their potentials, and spectra wouldn't show it as it stands. Members can differ in their site and coverage, and their own records have the known errors."], "members": [{"member": "Me", "note": "1s of C in C5H15N2Si, bonded to 3 H and Si; its sort is unchecked against measurements", "r²SCAN": 288.23, "HSE06": 288.23, "PBEsol": 288.25}, {"member": "NMe₂", "note": "1s of C in C4H12NSi, bonded to 3 H and Si; its sort is unchecked against measurements", "r²SCAN": 288.3, "HSE06": 288.33, "PBEsol": 288.32}], "agreement": {"margin": 0.1, "all methods": {"on_each_member's_sign": {"agree": 2, "disagree": 0}, "on_each_pair's_order": {"agree": 0, "disagree": 0, "too_close_to_tell": 1}}, "HSE06 against r²SCAN": {"on_each_member's_sign": {"agree": 2, "disagree": 0}, "on_each_pair's_order": {"agree": 0, "disagree": 0, "too_close_to_tell": 1}, "mean_difference": 0.015, "mean_absolute_difference_as_percent_of_the_mean_size": 0.0, "mean_absolute_difference_in_changes_between_members_as_percent_of_their_mean_size": null}, "PBEsol against r²SCAN": {"on_each_member's_sign": {"agree": 2, "disagree": 0}, "on_each_pair's_order": {"agree": 0, "disagree": 0, "too_close_to_tell": 1}, "mean_difference": 0.02, "mean_absolute_difference_as_percent_of_the_mean_size": 0.0, "mean_absolute_difference_in_changes_between_members_as_percent_of_their_mean_size": null}}}, {"quantity": "shift from the substrate's own line, of a surface atom that the species has changed, in eV", "methods_and_checks": ["Plane-wave PAW DFT in VASP 6.6.1, as the difference of total energies with and without a core hole, corrected on a surface for the hole's periodic images. Each functional takes the same structure, which r²SCAN+rVV10 in our DFT code relaxed, mostly from a learned potential's proposal. Each element's binding energies are tied to one measured line, so the functionals' agreement on their size shows little, and it's their changes between members that test them. The runs have a frozen core, and on our test molecules r²SCAN's 2p shifts of Al, Si, P and S were on average 6 to 7% larger than all-electron PySCF's, by up to 0.6 eV, and some metals' were off by as large a share or more. A small shift whose initial- and final-state parts nearly cancel can be off by a larger one. A member with unlike atoms of an element gives the sort that its note names. Unless the quantity names an element, that atom can be of another element from one member to the next, as the one that binds comes first. Outside metals each face has its own zero, its vacuum level, so a change of binding energy between faces includes that of their potentials, and spectra wouldn't show it as it stands. Members can differ in their site and coverage, and their own records have the known errors."], "members": [{"member": "Me", "note": "1s of surface N bonded to H and Si, and to Si of the species; its sort is unchecked against measurements", "r²SCAN": 0.83, "HSE06": 0.81, "PBEsol": 0.76}, {"member": "NMe₂", "note": "1s of surface N bonded to H and Si, and to Si of the species; its sort is unchecked against measurements", "r²SCAN": 0.72, "HSE06": 0.72, "PBEsol": 0.66}], "agreement": {"margin": 0.1, "all methods": {"on_each_member's_sign": {"agree": 2, "disagree": 0}, "on_each_pair's_order": {"agree": 0, "disagree": 0, "too_close_to_tell": 1}}, "HSE06 against r²SCAN": {"on_each_member's_sign": {"agree": 2, "disagree": 0}, "on_each_pair's_order": {"agree": 0, "disagree": 0, "too_close_to_tell": 1}, "mean_difference": -0.01, "mean_absolute_difference_as_percent_of_the_mean_size": 1.3, "mean_absolute_difference_in_changes_between_members_as_percent_of_their_mean_size": 18.2}, "PBEsol against r²SCAN": {"on_each_member's_sign": {"agree": 2, "disagree": 0}, "on_each_pair's_order": {"agree": 0, "disagree": 0, "too_close_to_tell": 1}, "mean_difference": -0.065, "mean_absolute_difference_as_percent_of_the_mean_size": 8.4, "mean_absolute_difference_in_changes_between_members_as_percent_of_their_mean_size": 9.1}}}]}